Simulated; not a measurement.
{"formula": "SrGaAlSe4", "space_group": "P4/nbm", "property": "refractive index and optical absorption", "method": {"name": "r²SCAN+rVV10 by independent particles, moved to HSE06's gap, without excitons, local fields, phonons or spin–orbit coupling", "program": "dft", "known_error": "In our tests on 54 crystals with direct gaps over 1.2 eV, it missed the refractive index measured below the gap by 3% on average, while Abbe numbers were about a quarter too high, and absorption near the edge was often only half the measured."}, "notes": ["The onsets share the error of HSE06's gap. In our tests on 150 semiconductors to which it gave 1 to 4 eV, HSE06 missed the measured gap by 0.3 eV on average, and was up to about 1 eV too narrow in ionic ones.", "The remaining notes are on the crystal's structure and ground state.", "The gap in r²SCAN+rVV10 is typically 20 to 30% too narrow, by our tests."], "values": {"refractive_index_at_long_wavelengths": 2.37, "electronic_permittivity": 5.6, "refractive_index_at_589_nm": 2.49, "refractive_index_at_589_nm_by_polarisation": {"across c": 2.43, "along c": 2.62}, "birefringence_at_long_wavelengths": 0.159, "birefringence_at_589_nm": 0.194, "abbe_number": 14, "onset_of_direct_absorption_at_1_per_μm_eV": 3.15, "onset_above_band_gap_eV": 0.39, "onset_of_direct_absorption_at_10_per_μm_eV": 3.72, "direct_absorption_at_589_nm_per_μm": 0, "efficiency_of_an_ideal_solar_cell_0.5_μm_thick_by_direct_absorption_percent": 2.6}, "structure": {"origin_choice": 2, "cell": {"a": 7.733, "c": 6.201}, "sites": [["Sr", "2a", 0.25, 0.25, 0], ["Ga", "2d", 0.75, 0.25, 0.5], ["Al", "2c", 0.75, 0.25, 0], ["Se", "8m", 0.0814, 0.9186, 0.2468]], "relaxed_in": "r²SCAN+rVV10", "starting_structure": "a calculated one, made by putting other elements into a structure from the Materials Project or the Crystallography Open Database and relaxing it with the learned potential PET-OMat"}, "ground_state": {"method": "r²SCAN+rVV10", "program": "dft", "energy_above_hull_meV_per_atom": 8, "magnetic_order": "none"}, "notes_on_the_results": {"notes": ["Every transition is moved up by 0.48 eV, which makes the least direct gap 3.08 eV, as in HSE06. The band gap in HSE06 is 2.76 eV, and without phonons nothing is absorbed between the two.", "The transition across r²SCAN+rVV10's least direct gap, at Z, is forbidden or nearly so: its Kane energy 2|p|²/m is under 0.01 eV. The first transition at that point whose mean Kane energy is 1 eV or more lies 0.55 eV higher.", "The polarisations' onsets lie close together: their spread, from where one reaches 1 per μm to where all do, is 0.06 eV.", "Up to 10 eV, the mean ε₂, smoothed, has a peak of 12 at 6.3 eV.", "Sunlight (AM1.5G) offers 3.4 mA/cm² above the band gap of 2.76 eV, of which a film 500 nm thick on a mirror, with no reflection at its front, absorbs 1.2 by direct transitions. With only the radiative loss of a perfect absorber with that gap, a film's efficiency would be 2.6%. With so indirect a gap a real film also absorbs with a phonon's help, as silicon does, and could be far more efficient."]}, "run_times": {"this_property": ["HSE06 single point with band energies (14 atoms, 36 k-points, bands at 5 k-points): 35 s on 16 vCPUs (AMD EPYC).", "r²SCAN+rVV10 single point with independent-particle optics, 2 runs (14 atoms, 48 k-points): 25 s (1 k-point for the optics, 40 empty bands) and 5.4 min (77 empty bands) on 4 vCPUs (AMD EPYC).", "Together these used 33 vCPU-minutes."]}}